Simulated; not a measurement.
{"formula": "LaNi2Ga2", "space_group": "I4/mmm", "property": "Bader charges", "method": {"name": "r²SCAN, with Bader's analysis of the density", "program": "our DFT code", "known_error": "In our tests on over 100 crystals, our DFT code's and VASP's mean charges of an element differed by 0.01 e in the median, and by about 0.3 e at most, in perchlorates, where our DFT code's match a calculation with all the electrons."}, "notes": ["A Bader charge is not an oxidation state: in a salt it's usually smaller, and in an alloy it also counts how the atoms share the space.", "Our own script averages the atoms' charges, and gives any maximum of the density on a bond between two like atoms of a non-metal or metalloid to those atoms.", "Electrons between the atoms, as in an electride, count as an atom's unless the density has a maximum there."], "caution": "The crystal's structure or ground state is in some doubt; see the notes after the results.", "structure": {"cell": {"a": 4.222, "c": 9.895}, "sites": [["La", "2a", 0, 0, 0], ["Ni", "4d", 0, 0.5, 0.25], ["Ga", "4e", 0, 0, 0.36]], "relaxed_in": "r²SCAN", "starting_structure": "a calculated one from the Open Quantum Materials Database"}, "values": {"mean_charges_e": {"La": 1.53, "Ni": -0.53, "Ga": -0.24}, "mean_basin_volumes_Å3": {"La": 21.8, "Ni": 15.7, "Ga": 17.5}}, "ground_state": {"method": "r²SCAN", "program": "our DFT code", "energy_above_hull_meV_per_atom": 27, "magnetic_order": "none"}, "notes_on_the_results": {"notes": ["The remaining notes are on the crystal's structure and ground state.", "Another structure of this formula, one built by analogy with a form of LaPd₂Ga₂, in space group P4/nmm, lies 17 meV per atom below the crystal."]}, "run_times": {"this_property": ["Our DFT code, r²SCAN single point with Bader charges (5 atoms, 972 k-points): 23 s on 4 vCPUs (Intel Xeon)."]}}